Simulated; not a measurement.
{"formula": "Ba8NiAg2", "space_group": "C2/m", "property": "Bader charges", "method": {"name": "r²SCAN+rVV10, with Bader's analysis of the density", "program": "our DFT code", "known_error": "In our tests on over 100 crystals, our DFT code's and VASP's mean charges of an element differed by 0.01 e in the median, and by about 0.3 e at most, in perchlorates, where our DFT code's match a calculation with all the electrons."}, "notes": ["Sites are numbered by element in the order of the structure's list, and are given only where an element's atoms differ by 0.05 e or more.", "A Bader charge is not an oxidation state: in a salt it's usually smaller, and in an alloy it also counts how the atoms share the space.", "Our own script averages the atoms' charges, and gives any maximum of the density on a bond between two like atoms of a non-metal or metalloid to those atoms.", "Electrons between the atoms, as in an electride, count as an atom's unless the density has a maximum there.", "The remaining notes are on the crystal's structure and ground state.", "r²SCAN+rVV10 can give a metal moments that are too large, or that the real one lacks, and can choose the wrong order."], "caution": "The crystal's structure or ground state is in some doubt; see the notes after the results.", "structure": {"cell": {"a": 15.22, "b": 8.368, "c": 8.531, "beta": 91.14}, "sites": [["Ba", "4i", 0.1995, 0, 0.8969], ["Ba", "4i", 0.2951, 0, 0.4032], ["Ba", "8j", 0.0381, 0.2467, 0.2412], ["Ni", "2a", 0, 0, 0], ["Ag", "4i", 0.0917, 0, 0.5452]], "relaxed_in": "r²SCAN+rVV10", "starting_structure": "a calculated one from the Alexandria database"}, "values": {"mean_charges_e": {"Ba": 0.54, "Ni": -1.63, "Ag": -1.36}, "charges_of_unlike_sites_e": {"Ba1": 0.55, "Ba2": 0.51, "Ba3": 0.56}, "mean_basin_volumes_Å3": {"Ba": 52.0, "Ni": 37.2, "Ag": 45.1}}, "ground_state": {"method": "r²SCAN+rVV10", "program": "our DFT code", "energy_above_hull_meV_per_atom": 51, "magnetic_order": "ferromagnetic", "kind_of_order_is_decided_in_this_method": false}, "notes_on_the_results": {"notes": ["The remaining notes are on the crystal's structure and ground state.", "The magnetic order is undecided, since no order with opposed spins was tried."]}, "run_times": {"this_property": ["Our DFT code, r²SCAN+rVV10 single point with Bader charges (11 atoms, 180 k-points, spin-polarised): 3.4 min on 16 vCPUs (AMD EPYC)."]}}